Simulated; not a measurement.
{"material": "Al0.75Sc0.25N with Ga on 8.33% of the cation sites, as a (0001) film at 0% biaxial strain", "series": ["Al0.75Sc0.25N with 4 X on cation sites, in a cell of 48 formula units, as a film at 0% strain: the element X changes", "Al0.75Sc0.25N with n Ga on cation sites, in a cell of 48 formula units, as a film at 0% strain: the number n changes", "Al0.75Sc0.25N with 4 Ga on cation sites, in a cell of 48 formula units, as a film: the strain changes"], "method": "Plane-wave PAW DFT in our DFT code, with static nuclei, in a neutral periodic cell of 48 formula units, Al32Sc12Ga4N48. Structures were searched with the learned potential PET-MAD, which also proposed the steps, and relaxed on r²SCAN+rVV10's forces at the k-point (¼, ¼, ¼). Values in r²SCAN, PBEsol and LDA are each relaxed again in that functional, on its own lattice, and HSE06's are single points on the r²SCAN+rVV10 structures. Energies, gaps and charges are taken on four k-points that include Γ, after a search for lower electronic states, which also tries spin in the main method, and in the others if the gap is narrow. A gap is between the last filled and the first empty level there, a defect's included. The smooth cutoff is centred at 570 eV, or 510 eV in HSE06. The film is a bulk cell with no surfaces, whose plane is held at this strain from the same composition's stress-free wurtzite phase (positive is tensile). Its height is free. The cations are in one fixed quasi-random arrangement. Coordinations are Hoppe's effective ones, with their weighted bond lengths. The layered structure is the wurtzite's own cell, relaxed with each column's mean buckling held at zero, so it needn't be a minimum. Two cells' levels are lined up by the mean electrostatic potential at their N atoms. There is no vibrational, surface or interface energy.", "known_errors": ["The checks against measurements give mean differences, for r²SCAN+rVV10 unless another method is named. Our marks were set beforehand. A value's is in brackets, and changes between compositions or stresses have to be within 50% of their size, with 80% going the right way.", "The lattice constant a, against AlScN and GaScN films: 0.8% off on 13 values (mark 1%); the changes are 31% off; 9 of 9 go the right way. This met our marks.", "The ratio c/a, against AlScN, AlBN, GaScN and ZnMgO films: 0.9% off on 20 values (mark 1.5%); the changes are 33% off; 12 of 12 go the right way. This met our marks.", "The HSE06 gap, against AlScN, AlBN, AlYN and ZnMgO films: 12% off on 13 values (mark 10%); the changes are 39% off; 7 of 8 go the right way. This missed our marks.", "The dopant's share past which rock salt is lower than wurtzite, against where it first appears in films: 33% off on 4 values (mark 25%). This missed our marks. It's 49% against 35 to 40% in AlScN, 37% against 58% in ZnMgO, and 19% against 30% in AlCrN.", "Other dopants weren't checked, nor the effects of vacancies or strain.", "VASP's r²SCAN+rVV10 differs by 1% on 7 energies (of 339 meV per formula unit on average).", "In undoped crystals, on 33 energies (of 350 meV per formula unit on average), the differences from the RPA are 3% for r²SCAN+rVV10, 5% for r²SCAN, 9% for PBEsol, 6% for LDA and 4% for HSE06.", "A doped cell's stress-free phases are searched twice, the second time harder. So a lower form may remain.", "Another quasi-random arrangement of the dopants changed 36 energies between phases by 5% on average, and 27 meV per formula unit at most."], "energy_over_the_wurtzite_phase_meV_per_formula_unit": {"layered hexagonal (held flat)": {"r²SCAN+rVV10": 307.5, "r²SCAN": 315.9, "PBEsol": 267.4, "LDA": 267.0, "HSE06": 306.9, "methods_agree_on_the_sign": "yes"}}, "lowest_of_these": {"r²SCAN+rVV10": "wurtzite", "r²SCAN": "wurtzite", "PBEsol": "wurtzite", "LDA": "wurtzite", "HSE06": "wurtzite"}, "changes": {"from": "Al0.75Sc0.25N with Ga on 8.33% of the cation sites, stress-free", "the layered hexagonal (held flat) phase's energy over the wurtzite phase's, in meV per formula unit": {"r²SCAN+rVV10": 170.1, "r²SCAN": 167.7, "PBEsol": 165.9, "LDA": 172.5, "HSE06": 170.3, "methods_agree_on_the_sign": "yes"}, "the wurtzite phase's gap, in eV": {"r²SCAN+rVV10": 0.0, "r²SCAN": -0.01, "PBEsol": 0.0, "LDA": 0.0, "HSE06": 0.0, "methods_agree_on_the_sign": "too close to tell"}, "the wurtzite phase's last filled and first empty levels, in eV": {"HSE06": [0.0, 0.0]}}, "phases": {"wurtzite": {"search": "PET-MAD relaxed 17 starts, of which 17 kept this phase, and r²SCAN+rVV10 refined 1.", "r²SCAN+rVV10": {"a_A": 3.224, "c_A": 5.026, "c_over_a": 1.559, "mean_u": 0.3895, "least_and_most_buckling_of_a_column_A": [0.35, 0.64], "volume_per_cation_site_A3": 22.62, "by_element": {"Al": {"coordination": 4.0, "bond_A": 1.901, "bader_charge_e": 2.5}, "Ga": {"coordination": 4.0, "bond_A": 1.956, "bader_charge_e": 1.64}, "Sc": {"coordination": 4.0, "bond_A": 2.073, "bader_charge_e": 1.89}, "N": {"coordination": 3.8, "bond_A": 1.934, "bader_charge_e": -2.27}}, "mean_stress_in_the_plane_GPa": 0.0}, "r²SCAN": {"a_A": 3.227, "c_A": 5.038}, "PBEsol": {"a_A": 3.229, "c_A": 5.021}, "LDA": {"a_A": 3.204, "c_A": 4.973}, "gap_eV": {"r²SCAN+rVV10": 3.94, "r²SCAN": 3.97, "PBEsol": 3.46, "LDA": 3.43, "HSE06": 4.82}}, "layered hexagonal (held flat)": {"r²SCAN+rVV10": {"a_A": 3.224, "c_A": 4.511, "c_over_a": 1.399, "mean_u": 0.5, "least_and_most_buckling_of_a_column_A": [0.0, 0.0], "volume_per_cation_site_A3": 20.3, "by_element": {"Al": {"coordination": 3.5, "bond_A": 1.845, "bader_charge_e": 2.52}, "Ga": {"coordination": 3.3, "bond_A": 1.864, "bader_charge_e": 1.7}, "Sc": {"coordination": 4.3, "bond_A": 2.036, "bader_charge_e": 1.85}, "N": {"coordination": 3.5, "bond_A": 1.883, "bader_charge_e": -2.28}}, "mean_stress_in_the_plane_GPa": -27.7}, "r²SCAN": {"a_A": 3.227, "c_A": 4.53}, "PBEsol": {"a_A": 3.229, "c_A": 4.495}, "LDA": {"a_A": 3.204, "c_A": 4.442}, "gap_eV": {"r²SCAN+rVV10": 2.13, "r²SCAN": 2.16, "PBEsol": 1.7, "LDA": 1.64, "HSE06": 2.92}, "last_filled_and_first_empty_levels'_shifts_from_the_wurtzite_phase_eV": {"HSE06": [1.44, -0.46]}}}, "r²SCAN+rVV10_structure_of_the_wurtzite_phase": {"cell_A": [[9.671, 0.0, 0.0], [0.0, 11.167, 0.0], [0.0, 0.0, 10.053]], "fractional_positions": {"Al": "0.9989 0.0039 0.0002; 0.1608 0.2510 0.0035; 0.9985 0.1630 0.2513; 0.1620 0.4118 0.2491; 0.9934 0.0014 0.5022; 0.1535 0.2529 0.4995; 0.9945 0.1670 0.7518; 0.0002 0.4995 0.9998; 0.1567 0.9206 0.2575; 0.9947 0.4983 0.5029; 0.1567 0.7534 0.5068; 0.9906 0.6656 0.7482; 0.1586 0.9197 0.7472; 0.3297 0.1729 0.2617; 0.5026 0.4088 0.2588; 0.5092 0.2480 0.4991; 0.3325 0.4962 0.0093; 0.5020 0.7494 0.9976; 0.5070 0.9213 0.2576; 0.5102 0.7517 0.5052; 0.5045 0.9137 0.7457; 0.8368 0.2463 0.0009; 0.6696 0.1609 0.2577; 0.6745 0.9978 0.5039; 0.8342 0.2488 0.5024; 0.6750 0.1634 0.7466; 0.8378 0.7498 0.9981; 0.8376 0.9201 0.2532; 0.6763 0.5020 0.5040; 0.8339 0.7513 0.5035; 0.6763 0.6721 0.7523; 0.8397 0.9157 0.7486", "Ga": "0.1585 0.4153 0.7543; 0.0015 0.6703 0.2547; 0.8370 0.4152 0.7532; 0.6668 0.5027 0.9991", "Sc": "0.1559 0.7508 0.9907; 0.3302 0.9997 0.0061; 0.5031 0.2525 0.0023; 0.3326 0.9954 0.4838; 0.3281 0.1648 0.7364; 0.5060 0.4174 0.7405; 0.3322 0.6726 0.2443; 0.3280 0.4966 0.4853; 0.3337 0.6690 0.7425; 0.6731 0.9953 0.9927; 0.8357 0.4125 0.2438; 0.6692 0.6715 0.2438", "N": "0.9996 0.0029 0.1914; 0.1622 0.2472 0.1948; 0.9957 0.1638 0.4408; 0.1448 0.4108 0.4355; 0.9972 0.0049 0.6909; 0.1459 0.2530 0.6868; 0.9992 0.1682 0.9425; 0.1653 0.4165 0.9509; 0.0131 0.5064 0.1865; 0.1585 0.7636 0.1956; 0.9972 0.6642 0.4502; 0.1452 0.9119 0.4441; 0.9983 0.5039 0.6914; 0.1479 0.7560 0.6988; 0.9831 0.6550 0.9348; 0.1548 0.9269 0.9345; 0.3315 0.0035 0.2254; 0.5018 0.2438 0.2118; 0.3296 0.1840 0.4533; 0.5185 0.4123 0.4498; 0.3325 0.9828 0.6931; 0.5155 0.2398 0.6873; 0.3217 0.1741 0.9443; 0.4960 0.4271 0.9457; 0.3339 0.4839 0.2058; 0.5005 0.7682 0.1843; 0.3326 0.6844 0.4588; 0.5201 0.9110 0.4444; 0.3218 0.4935 0.6879; 0.5182 0.7528 0.6920; 0.3408 0.6592 0.9583; 0.4979 0.9062 0.9327; 0.6697 0.9999 0.2016; 0.8326 0.2340 0.1898; 0.6721 0.1621 0.4468; 0.8337 0.4141 0.4512; 0.6727 0.9978 0.6969; 0.8344 0.2473 0.6912; 0.6799 0.1710 0.9335; 0.8376 0.4121 0.9531; 0.6537 0.4938 0.1924; 0.8452 0.7613 0.1864; 0.6711 0.6659 0.4501; 0.8350 0.9153 0.4441; 0.6821 0.5121 0.6927; 0.8351 0.7540 0.6919; 0.6702 0.6726 0.9459; 0.8508 0.9092 0.9366"}}, "run_times": ["one phase's search with PET-MAD, and its r²SCAN+rVV10 relaxations in our DFT code, 2 runs (96 atoms): 196 to 245 s each on 8 vCPUs (AMD EPYC).", "one phase's r²SCAN+rVV10 relaxations in our DFT code as a clamped film, with starts and steps from PET-MAD (96 atoms): 140 s on 8 vCPUs (Intel Xeon).", "one route's r²SCAN+rVV10 relaxations and elastic bands in our DFT code, with starts and steps from PET-MAD (96 atoms): 1,641 s on 8 vCPUs (Intel Xeon).", "r²SCAN+rVV10 single points in our DFT code, with a search for lower electronic states and Bader charges (96 atoms): 848 s on 8 vCPUs (Intel Xeon).", "the phases, bands and saddle relaxed again in r²SCAN, in our DFT code, with steps from PET-MAD (96 atoms): 427 s on 8 vCPUs (AMD EPYC).", "r²SCAN single points in our DFT code, with a search for lower electronic states (96 atoms): 250 s on 8 vCPUs (Intel Xeon).", "the phases, bands and saddle relaxed again in PBEsol, in our DFT code, with steps from PET-MAD (96 atoms): 565 s on 8 vCPUs (AMD EPYC).", "PBEsol single points in our DFT code, with a search for lower electronic states (96 atoms): 92 s on 8 vCPUs (Intel Xeon).", "the phases, bands and saddle relaxed again in LDA, in our DFT code, with steps from PET-MAD (96 atoms): 452 s on 8 vCPUs (AMD EPYC).", "LDA single points in our DFT code, with a search for lower electronic states (96 atoms): 278 s on 8 vCPUs (Intel Xeon).", "HSE06 single points in our DFT code, with a search for lower electronic states (96 atoms): 25 s on one H100."]}